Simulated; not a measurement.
{"formula": "Li2C5O5·2H2O", "space_group": "C2/c", "property": "Bader charges", "method": {"name": "r²SCAN+rVV10, with Bader's analysis of the density", "program": "our DFT code", "known_error": "In our tests on over 100 crystals, our DFT code's and VASP's mean charges of an element differed by 0.01 e in the median, and by about 0.3 e at most, in perchlorates, where our DFT code's match a calculation with all the electrons."}, "notes": ["Sites are numbered by element in the order of the structure's list, and are given only where an element's atoms differ by 0.05 e or more.", "A Bader charge is not an oxidation state: in a salt it's usually smaller, and in an alloy it also counts how the atoms share the space.", "Our own script averages the atoms' charges, and gives any maximum of the density on a bond between two like atoms of a non-metal or metalloid to those atoms.", "The remaining notes are on the crystal's structure and ground state.", "The gap in r²SCAN+rVV10 is typically 20 to 30% too narrow, by our tests."], "structure": {"cell": {"a": 14.863, "b": 7.564, "c": 6.38, "beta": 105.79}, "sites": [["Li", "8f", 0.112, 0.0584, 0.3128], ["H", "8f", 0.1983, 0.1389, 0.6865], ["H", "8f", 0.2435, 0.0388, 0.1328], ["C", "4e", 0, 0.7395, 0.25], ["C", "8f", 0.0513, 0.441, 0.275], ["C", "8f", 0.0827, 0.374, 0.791], ["O", "4e", 0, 0.9056, 0.25], ["O", "8f", 0.1024, 0.3091, 0.2988], ["O", "8f", 0.1654, 0.3239, 0.8317], ["O", "8f", 0.1835, 0.0242, 0.6151]], "relaxed_in": "r²SCAN+rVV10", "starting_structure": "a measured one from the Crystallography Open Database"}, "values": {"mean_charges_e": {"Li": 0.91, "H": 0.64, "C": 0.89, "O": -1.26}, "charges_of_unlike_sites_e": {"O1": -1.28, "O2": -1.24, "O3": -1.21, "O4": -1.32}, "mean_basin_volumes_Å3": {"Li": 3.1, "H": 1.8, "C": 6.8, "O": 17.9}}, "ground_state": {"method": "r²SCAN+rVV10", "program": "our DFT code", "energy_above_hull_meV_per_atom": 177, "magnetic_order": "none"}, "run_times": {"this_property": ["Our DFT code, r²SCAN+rVV10 single point with Bader charges (36 atoms, 120 k-points): 22 s on 16 vCPUs (AMD EPYC)."]}}